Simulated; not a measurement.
{"fragment": "CHCHCCH", "formula": "C4H3", "face": "Mo(110)", "about": "Part of a network of reactions for the thermal atomic layer deposition of Mo on itself. The slab was cut from the crystal at rev-vdW-DF2's lattice (a = 3.149 Å), and is 6.7 Å thick, with its lowest 50% of atoms held. In rev-vdW-DF2's tests of this slab with Cl, CO and an adatom, a finer k-mesh than the energies' moved an energy of adsorption by up to 0.03 eV (1.5%), a wider cell (where the site was the same) by 0.02 eV (0.8%), and more held layers by 0.02 eV (0.9%), where the percentages are of those energies' mean size. ", "method": "Plane-wave PAW DFT. rev-vdW-DF2 made the structures and vibrations, from starts that learned potentials proposed, and r²SCAN+rVV10, optB88-vdW and RPBE are single points on those structures. optB88-vdW is close kin to rev-vdW-DF2, so their agreement shows little, and RPBE has no dispersion, so it binds large fragments too weakly. A star marks what is adsorbed. Each fragment is alone in its cell on a clean face, where a film that grows is crowded and rough. Energies are electronic, with no zero-point energy unless they say so. The slab is Mo64, with its lowest 32 atoms held, in a cell of 1.12 nm² by 22.5 Å, with a dipole correction. Its k-mesh is 2×2 shifted for structures and 3×3 for energies, which are extrapolated from a Gaussian smearing of 0.2 eV. Each energy had a search for lower electronic states. rev-vdW-DF2's also tested for a magnet, and the other methods have spin only where it found one. Free molecules and solids were relaxed in rev-vdW-DF2 too, in cells and meshes of their own, and each method has one cutoff for them and the slab. Atoms count as bonded within 1.22 times the sum of their covalent radii plus 0.1 Å, and hollows of different stacking aren't told apart. Wavenumbers are with the slab held still, so by the reduced mass the stretch of a bond to one of its atoms is too low, by up to about half where that atom is much the lighter.", "search": "The learned potential PET-MAD relaxed 112 starts, which were made by docking it at random sites. It then tried 64 changes to the lowest. Another learned potential relaxed 144 more starts. DFT relaxed 3 of the proposed structures.", "known_errors": ["Against 9 binding energies of H, O and small molecules on Ru, Rh and Ir, derived from measurements, the mean absolute error was 0.33 eV (29% of the mean size) in rev-vdW-DF2, 0.49 (43%) in r²SCAN+rVV10, 0.33 (29%) in optB88-vdW and 0.29 (25%) in RPBE. In rev-vdW-DF2, all of them were too strong. RPBE's error is mostly that of NH₃ and two alkanes, which it binds too weakly or not at all. In rev-vdW-DF2, 7 differences between them of over 0.2 eV (0.61 on average) were 25% off, and 100% had the right sign. So rev-vdW-DF2 missed our pass mark (0.2 eV and 25%, with differences under 50% off and 85% right in sign). Trends between faces are barely tested. No measured case had a halogen, a precursor or a large ligand, or was on Mo or a compound.", "A random 75 early fragments were searched again, about three times as hard and from another seed. In rev-vdW-DF2 that found a state over 0.1 eV lower (3% of a mean formation energy) in 6 of them, by at most 0.8 eV. The larger ones among them had had about 50 to 65 starts on PET-MAD, where later ones have 112."], "first_starts_that_became_something_else_on_PET-MAD": {"CHCCCH* + H*": 2, "CHCCHC* + H*": 1}, "formation_energy_eV": {"reaction": "4 CH4(g) → CHCHCCH* + 6.5 H2(g)", "rev-vdW-DF2": 2.37, "r²SCAN+rVV10": 2.71, "optB88-vdW": 2.51, "RPBE": 3.81, "range": "1.44 eV, 51% of their mean size (0.34 eV without RPBE)", "signs": "agree"}, "in_rev-vdW-DF2": {"bonded": "C to 3 Mo (×3); C to 1 Mo", "bonds_to_the_slab_Å": {"C1–Mo(s)": [2.2, 2.32, 2.33], "C3–Mo(s)": [2.16, 2.17, 2.48], "C4–Mo(s)": [2.27], "C6–Mo(s)": [2.19, 2.3, 2.33]}, "own_bonds_Å": {"C1–H2": 1.1, "C1–C3": 1.42, "C3–C4": 1.43, "C4–H5": 1.1, "C4–C6": 1.45, "C6–H7": 1.13}, "bader_charge_e": -1.72, "bader_charges_e": {"C1": -0.58, "H2": 0.06, "C3": -0.55, "C4": -0.09, "H5": 0.05, "C6": -0.62, "H7": -0.0}, "work_function_eV": {"clean": 4.84, "with_it": 4.5}, "d_band_centre_of_the_bonded_atoms_when_clean_eV": -0.21, "largest_move_of_a_slab_atom_Å": 0.13, "wavenumbers_cm-1": "227 257 298 319 375 402 435 497 582 701 744 803 871 1013 1052 1156 1239 1384 2650 2945 3010", "poses_and_their_eV_above_it_on_the_structures_mesh": [["C to 3 Mo (×3); C to 1 Mo", 0.0], ["C to 3 Mo (×4)", 0.09], ["C to 3 Mo (×3); C to 1 Mo", 0.34]], "structure_Å": "C1 0.00 0.00 1.61; H2 0.44 -0.23 2.59; C3 -0.97 1.03 1.51; C4 -1.82 1.96 2.21; H5 -2.41 1.67 3.08; C6 -1.94 3.27 1.60; H7 -2.73 3.88 2.13; Mo(s) -1.47 -0.94 0.08; Mo(s) 1.26 -0.97 0.08; Mo(s) 0.45 1.62 0.00; Mo(s) -2.45 1.64 0.05; Mo(s) -3.38 4.24 0.04; Mo(s) -0.59 4.16 0.12"}, "run_times": ["a search for a fragment's poses with the learned potential PET-MAD (71 atoms): 224 s on 16 vCPUs (AMD EPYC).", "relaxations with a learned potential, and not DFT (71 atoms): 17 s on one shared H100.", "rev-vdW-DF2 relaxation of a slab, 4 runs (64 to 71 atoms): 29 to 86 s each on 16 vCPUs (AMD EPYC).", "rev-vdW-DF2 single point on a slab, with a search for lower electronic states, 4 runs (64 to 71 atoms): 19 to 242 s each on 16 vCPUs (AMD EPYC).", "r²SCAN+rVV10 single point on a slab, with a search for lower electronic states, 2 runs (64 to 71 atoms): 123 to 128 s each on 16 vCPUs (AMD EPYC).", "optB88-vdW single point on a slab, with a search for lower electronic states, 2 runs (64 to 71 atoms): 37 to 41 s each on 16 vCPUs (AMD EPYC).", "RPBE single point on a slab, with a search for lower electronic states, 2 runs (64 to 71 atoms): 32 to 35 s each on 16 vCPUs (AMD EPYC).", "rev-vdW-DF2 force constants of an adsorbate by finite differences in the DFT code, 2 runs (71 atoms): 291 to 321 s each on 16 vCPUs (AMD EPYC)."]}